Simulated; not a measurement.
{"formula": "Zr2InC", "space_group": "P6_3/mmc", "property": "the elastic constants, and the bulk, shear and Young's moduli, in a hybrid", "method": {"name": "small strains in a hybrid, starting from the crystal as relaxed in PBE0", "program": "dft", "run_in": "PBE0", "as_run": ["The DFT code strained the relaxed crystal in PBE0. Its stresses are corrected for a coarse k-mesh by runs of r²SCAN. r²SCAN has next to no gap there, so a second coarse mesh checks that correction. With unscreened exchange a metal's shear constants may be further off."], "in_general": "The crystal is strained slightly along each independent direction, in the hybrid that relaxed it and its own magnetic order. Each cell's atoms are relaxed on a coarse k-mesh, and r²SCAN's change of stress on a fine one corrects for that, except in a magnetic or correlated insulator, or where a strain nearly closes r²SCAN's gap. The moduli are Hill's means at 0 K. The DFT code relaxes the crystal and each strained cell's atoms, and gives the stresses. Our own scripts combine them and fit the constants.", "caveats": ["Those differ slightly, which adds to the error of any difference between the runs, and can by itself fail a check."]}, "caution": "Some of these results are doubtful; see the notes after them.", "values": {"bulk_modulus_in_GPa": 130, "shear_modulus_in_GPa": 92, "Young's_modulus_in_GPa": 224}, "structure": {"cell": {"a": 3.347, "c": 15.034}, "sites": [["Zr", "4f", "1/3", "2/3", 0.5817], ["In", "2c", "1/3", "2/3", 0.25], ["C", "2a", 0, 0, 0]], "relaxed_in": "PBE0", "starting_structure": "a calculated one from the Materials Project"}, "notes_on_the_results": {"notes": ["The DFT code strained the relaxed crystal in PBE0. Its stresses are corrected for a coarse k-mesh by runs of r²SCAN. r²SCAN has next to no gap there, so a second coarse mesh checks that correction. With unscreened exchange a metal's shear constants may be further off.", "Elastic constants in GPa (atoms relaxed under strains of about 2%, x along a and y in the plane of a and b): C₁₁ = 275, C₁₂ = 71.4, C₁₃ = 60.5, C₃₃ = 243, C₄₄ = 81.3.", "A polycrystal, by Hill's mean: bulk modulus 130 GPa, shear modulus 92.3 GPa, Young's modulus 224 GPa, Poisson's ratio 0.21.", "With 162 k-points on the coarse mesh in place of 128, the bulk and shear moduli are 130 and 97.1 GPa, and single strains' stiffnesses move by up to 11%.", "Held at PBE0's lattice and not its own, and with its atoms relaxed, r²SCAN gives a bulk modulus of 132 GPa and a shear modulus of 90.6 GPa."], "on_the_method": {"caveats": ["With 162 k-points on the coarse mesh in place of 128, the bulk and shear moduli are 130 and 97.1 GPa, and single strains' stiffnesses move by up to 11%."]}}, "run_times": {"this_calculation": ["r²SCAN relaxation in a fixed cell for the elastic constants, 5 runs (8 atoms, 2,000 k-points): from 13 s (3 steps) to 68 s (5 steps) on 16 vCPUs (AMD EPYC), summing to 2.9 min.", "PBE0 relaxation in a fixed cell for the elastic constants, 4 runs (8 atoms, 128 k-points): from 54 s to 2.5 min (both of those: 3 steps) on 16 vCPUs (AMD EPYC), summing to 6.2 min.", "r²SCAN single point for the elastic constants, 8 runs (8 atoms): from 4 s to 18 s (both of those: 162 k-points) on 4 vCPUs, summing to 1.7 min.", "r²SCAN single point for the elastic constants, 2 runs (8 atoms, 2,000 k-points): 25 to 27 s each on 4 vCPUs (Intel Xeon).", "r²SCAN single point for the elastic constants, 2 runs (8 atoms, 2,000 k-points): 11 to 12 s each on 16 vCPUs (AMD EPYC).", "PBE0 single point for the elastic constants, 4 runs (8 atoms, 162 k-points): 26 to 72 s each on 16 vCPUs (AMD EPYC), summing to 2.9 min.", "Together these used 3.4 vCPU-hours."]}}